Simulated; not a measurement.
{"formula": "BaAg5", "space_group": "P6/mmm", "property": "surface energy and work function", "of": {"face": "(1 0 -1 1)", "termination": "half a plane of Ag, with Ag at 0.57 Å and BaAg2 at 1.70 Å beneath it as cut"}, "method": {"name": "r²SCAN on a slab", "program": "dft", "known_error": "In our r²SCAN tests, work functions were 0.2 eV too low on average and up to 0.7 (37 faces of 16 crystals), and five elements' mean surface energies within 21% of measurement; compounds' are untested."}, "notes": ["The surface stress is rough: in our test on one face of a metal, it went from 0.8 to 1.9 N/m with the mesh and the thickness.", "The cut leaves half of one plane on each side, and a face that ends in a whole plane can have very different values.", "The cut breaks 25.0 Ag–Ag (2.85 to 3.38 Å) and 20.0 Ba–Ag (3.38 to 3.72 Å) bonds per nm², for the two new faces together.", "The slab is bare and stoichiometric. A learned potential (PET-OMat) chose its cut and starting positions, from which r²SCAN relaxed it. A reconstruction may have been missed, and no other thickness was tried."], "values": {"surface_energy_J_per_m2": 0.78, "work_function_eV": 3.57, "tensile_surface_stress_averaged_over_directions_N_per_m": 0.7, "outer_atoms_move_out_from_slab_middle_A": {"Ag": -0.2}}, "structure": {"cell": {"a": 5.851, "c": 4.589}, "sites": [["Ba", "1a", 0, 0, 0], ["Ag", "2c", "1/3", "2/3", 0], ["Ag", "3g", 0.5, 0, 0.5]], "relaxed_in": "r²SCAN", "starting_structure": "a measured one from the Crystallography Open Database", "slab": {"atoms": 60, "thickness_A": 17.0, "surface_cell": {"a": 7.44, "b": 11.12, "gamma": 75.3}}}, "ground_state": {"method": "r²SCAN", "program": "dft", "energy_above_hull_meV_per_atom": 0, "magnetic_order": "none"}, "notes_on_the_results": {"notes": ["Another cut of this face gives 0.78 J/m², as the mean of its two sides."]}, "run_times": {"this_property": ["The learned potential PET-OMat, first guess at the structure, which DFT may not use (6 atoms): 12 s on 4 vCPUs (AMD EPYC).", "The learned potential PET-OMat, screening and relaxations of candidate slabs, 3 runs (at most 112 atoms): from 42 s (1 face) to 2.6 min (12 faces) on 16 vCPUs (AMD EPYC), summing to 4.2 min.", "r²SCAN relaxation in a fixed cell, 5 runs (cell with vacuum): from 15 s (18 atoms, 49 k-points, 4 steps) to 1.8 min (36 atoms, 32 k-points, 4 steps) on 16 vCPUs (AMD EPYC), summing to 5.7 min.", "r²SCAN single point, 6 runs: from 26 s (12 atoms, 780 k-points) to 2.4 min (60 atoms, 40 k-points, cell with vacuum) on 16 vCPUs (AMD EPYC), summing to 8.3 min.", "r²SCAN single point, 4 runs: from 17 s (6 atoms, 1,500 k-points) to 62 s (6 atoms, 1,560 k-points) on 4 vCPUs (AMD EPYC), summing to 2.8 min.", "Together these used 5.1 vCPU-hours.", "These runs were for 5 cuts of its faces together."]}}